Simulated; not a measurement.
{"formula": "RbTl3Br4", "space_group": "Cmmm", "property": "Bader charges", "method": {"name": "r²SCAN+rVV10, with Bader's analysis of the density", "program": "our DFT code", "known_error": "In our tests on over 100 crystals, our DFT code's and VASP's mean charges of an element differed by 0.01 e in the median, and by about 0.3 e at most, in perchlorates, where our DFT code's match a calculation with all the electrons."}, "notes": ["A Bader charge is not an oxidation state: in a salt it's usually smaller, and in an alloy it also counts how the atoms share the space.", "Our own script averages the atoms' charges, and gives any maximum of the density on a bond between two like atoms of a non-metal or metalloid to those atoms.", "The values leave out spin–orbit coupling.", "The remaining notes are on the crystal's structure and ground state.", "Without spin–orbit coupling, the gap in r²SCAN+rVV10 of a halide of Tl or Pb is typically about 10% too narrow.", "With spin–orbit coupling a gap in r²SCAN+rVV10 is usually too narrow, so it needn't be nearer the real one than the gap without."], "values": {"mean_charges_e": {"Rb": 0.83, "Tl": 0.67, "Br": -0.71}, "mean_basin_volumes_Å3": {"Rb": 28.4, "Tl": 33.6, "Br": 41.5}}, "structure": {"cell": {"a": 9.423, "b": 13.319, "c": 4.71}, "sites": [["Rb", "2a", 0, 0, 0], ["Tl", "2b", 0.5, 0, 0], ["Tl", "4f", 0.25, 0.25, 0.5], ["Br", "4h", 0.2542, 0, 0.5], ["Br", "4i", 0, 0.2518, 0]], "relaxed_in": "r²SCAN+rVV10", "starting_structure": "a calculated one from the Alexandria database"}, "ground_state": {"method": "r²SCAN+rVV10", "program": "our DFT code", "energy_above_hull_meV_per_atom": 29, "magnetic_order": "none"}, "run_times": {"this_property": ["Our DFT code, r²SCAN+rVV10 single point with Bader charges (8 atoms, 120 k-points): 27 s on 4 vCPUs (Intel Xeon)."]}}